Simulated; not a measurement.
{"film": "amorphous In–Ga oxide (In:Ga = 1:2)", "defect": "one added H", "method": "Plane-wave PAW DFT in VASP 6.6.1, with the potentials In_d, Ga_d_GW, Zn, O and H, at 450 eV, in a periodic amorphous cell of about 72 metal atoms, made self-consistent at the one k-point (¼, ¼, ¼). Each run begins with a rough one in PBEsol, which in a charged cell gives a BRMIX warning, as it starts from neutral atoms. Every run is a single point at a structure that r²SCAN relaxed in our DFT code, in a cell that a learned potential had quenched. A defect's structure is a minimum from a search about one site. It needn't be the lowest there, nor its charge the stable one. The cell has one defect for about 100 O, and a uniform background cancels any charge. Its O are matched to the perfect film's by the least movement, which also names any vacant site, and a distance from the defect is from the nearest of that site and its H. r²SCAN and LAK are meta-GGAs, and HSE06 is a screened hybrid. A shift is a core electron's binding energy, as XPS sees it, less its element's mean in the perfect cell. An initial-state shift has no hole, and is that of the depth of r²SCAN's 1s level, for the metals too. A shift with the hole comes from the cost in total energy of taking an electron from one atom's O 1s, In 3d, Ga 2p or Zn 2p shell and out of the cell, while the valence electrons relax, without spin, and the atoms and the other core electrons are held. That cost less the 1s level's depth is set against its mean over eight O, or two atoms of that metal, drawn at random from the perfect cell, and the difference is added to the initial-state shift. A defect's cell is aligned with the perfect one on the levels of the half of the atoms that lie furthest from the defect. The atoms described are any hydroxyl's O, the nearest metal to any H on metal and, where electrons are trapped, the nearby metal or pair of metals whose spheres gain most s electrons in r²SCAN. Beside an H, those must also match the metals that hold the electrons in our DFT code. If that leaves no O or no metal, the most changed one is added, which is that within 4 Å whose 1s level the defect moves most, up or down. In, Ga and Zn count as bonded to O within 2.65, 2.35 and 2.5 Å, and to H within 2.45, 2.2 and 2.25, and H to O within 1.3.", "film's_making": "The film is modelled by 8 cubic, periodic and stoichiometric cells of 180 atoms, with no surface and no hydrogen of their own. A learned potential cooled each from a melt, at 10 K/ps from 1,900 to 700 K, at no pressure. r²SCAN relaxed the cells to zero pressure, though a cube keeps a shear stress of about 1 GPa, and aged them: it put a vacancy (neutral, and +2) or a proton at each O, or a hydride beside each metal atom, relaxed, undid that and relaxed again, and kept any form that was over 0.04 eV lower with no O–O or metal–metal bond. A wider search can still find lower ones. A sputtered or ALD film isn't made so, and its structure may differ.", "known_errors": "An initial-state shift can have the wrong sign beside a defect: in our first 450 or so defects, r²SCAN's hole added 0.4 to 1.0 eV at a hydroxyl, and took 0.3 to 1.0 eV from a metal with trapped electrons, 0.2 ± 0.1 from a hydride's metal and 0.1 ± 0.2 from an O beside a vacancy. Beside a charged defect that was alone, with no free carriers, the shifts would be roughly 0.2 eV higher for each positive charge and lower for each negative one, which can be 100% of them, and that isn't added. The few drawn atoms leave the zero of the shifts with a hole unsure by about 0.04 eV, or 8% of a shift of 0.5 eV. In five defects' cells, a cutoff of 600 eV or four k-points moved r²SCAN's shifts by at most 0.01 eV, or 2% of their mean size. Between gases, such shifts were within about 5% of those of PySCF with all electrons, though each metal had only two or three gases. No larger cell was tried, and no second code has repeated a film.", "lab_check": "Against hydroxyls' measured O 1s shifts in eight crystalline hydroxides and oxyhydroxides, r²SCAN's were 14% (0.16 eV) off on average, mostly too small, which passes our bar of 25%. LAK's and HSE06's were 12% off. In amorphous InGaZnO₄, ZnGa₂O₄ and ZnAl₂O₄, seven separations of O 1s from a metal's line, less the same in that metal's own oxide, were 92% (0.23 eV) off in r²SCAN, which misses that bar, though the sources themselves scatter by 0.1 to 0.3 eV. The shifts of metal–metal bonds in GaSe and InSe had the right sign and were 33% too small, but are too few for a test. No shift at a vacancy or a hydride was checked.", "series": "XPS shifts: added H atoms in amorphous In–Ga oxide (In:Ga = 1:2)", "cell": {"name": "cell 6, site 169", "atoms_with_no_defect": "In24 Ga48 O108", "side_Å": 13.07, "film's_density_g/cm³": 5.82}, "charge": "+1", "hydrogen_is": "a hydroxyl", "atoms_within_4_Å_of_the_defect_or_described_below,_by_their_numbers_in_this_cell,_xyz_in_Å": "H 180: 0.00 0.00 0.00; O 83: 0.22 0.74 0.59; O 159: 0.74 -2.02 -0.53; Ga 37: 2.20 0.18 0.80; Ga 58: -1.37 1.86 0.44; O 82: -2.33 0.34 -0.37; O 169: 2.22 0.30 -1.06; O 138: -1.19 -1.70 1.66; In 2: -0.34 -0.11 2.75; O 132: 1.60 -0.77 2.36; Ga 67: -0.08 -2.01 -2.21; Ga 39: 0.07 -2.85 1.00; O 149: -1.88 1.25 2.21; In 1: -3.12 -0.92 1.06; Ga 53: 2.02 1.42 -2.53; Ga 51: -2.87 -0.19 -2.10; O 75: -1.92 -1.76 -2.44; O 168: -1.74 1.03 -2.99; O 115: 1.62 2.90 -1.45; O 101: 0.82 -1.04 -3.44; O 150: -2.01 3.01 -0.83; O 148: -0.57 3.49 1.27; O 112: 3.08 1.51 1.80; O 131: 3.72 -1.02 0.46; In 0: 2.75 -2.77 -0.59", "atoms": [{"line": "O 1s of atom 83", "is": "a hydroxyl's O", "neighbours_(and_how_many_O_each_metal_has)": "Ga at 1.95 Å (5 O), Ga at 2.06 Å (5 O), In at 2.39 Å (6 O); H at 0.973 Å", "from_the_defect_Å": 0.97, "in_the_perfect_film": "Ga at 1.83 Å (5 O), Ga at 1.86 Å (5 O), In at 2.17 Å (6 O)", "moved_from_there_Å": 0.28, "initial-state_shift_in_r²SCAN_eV": 1.03, "of_which_the_change_from_the_perfect_film_eV": 1.88, "shift_with_the_hole_eV": {"r²SCAN": 1.65, "LAK": 1.77, "HSE06": 1.66}}, {"line": "Ga 2p of atom 37", "is": "the most changed metal within 4 Å", "neighbours": "O at 1.87, 1.88, 1.92, 1.97 and 2.06 Å; nearest metal Ga at 2.87 Å", "from_the_defect_Å": 2.35, "in_the_perfect_film": "O at 1.86, 1.87, 1.92, 2.00 and 2.05 Å; nearest metal Ga at 2.89 Å", "moved_from_there_Å": 0.17, "initial-state_shift_in_r²SCAN_eV": 0.33, "of_which_the_change_from_the_perfect_film_eV": 0.46, "shift_with_the_hole_eV": {"r²SCAN": 0.3, "LAK": 0.34, "HSE06": 0.32}}], "other_atoms_within_4_Å": {"columns": "the atom (and its neighbours), its distance from the defect in Å, its initial-state shift in r²SCAN, and the change in that from the perfect film, in eV", "rows": ["O 159 (InGa2) 2.21 0.67 0.18", "Ga 58 (5 O) 2.35 0.17 0.33", "O 82 (InGa2) 2.38 -0.09 0.16", "O 169 (Ga3) 2.48 -0.42 0.15", "O 138 (In2Ga) 2.65 -0.07 0.13", "In 2 (6 O) 2.78 0.06 0.45", "O 132 (In2Ga) 2.95 0.11 0.24", "Ga 67 (4 O) 2.99 0.21 0.05", "Ga 39 (4 O) 3.02 0.12 0.11", "O 149 (InGa2, was In2Ga2) 3.15 0.27 0.28", "In 1 (5 O, was 6 O) 3.42 0.28 0.06", "Ga 53 (4 O) 3.53 -0.18 0.10", "Ga 51 (5 O) 3.56 0.26 0.07", "O 75 (Ga3) 3.57 0.23 0.02", "O 168 (InGa2) 3.61 -0.06 0.06", "O 115 (InGa2) 3.63 0.09 0.07", "O 101 (InGa2) 3.69 -0.15 0.07", "O 150 (InGa2) 3.72 -0.26 0.01", "O 148 (In2Ga2) 3.76 -0.08 0.19", "O 112 (Ga3) 3.87 0.56 0.34", "O 131 (InGa3) 3.89 0.32 0.15", "In 0 (5 O) 3.94 0.37 0.13"]}, "initial-state_shifts_in_r²SCAN_of_the_cell's_107_O_other_than_a_hydroxyl's": {"mean_change_from_the_perfect_film_of_the_14_within_4_Å_eV": 0.15, "greatest_eV": {"here": 0.97, "at_the_same_sites_in_the_perfect_film": 0.97}, "number_over_+0.8_eV": {"here": 2, "at_the_same_sites_in_the_perfect_film": 2}}, "rough_addition_to_the_shifts_beside_the_defect_if_it_were_alone,_with_no_background_or_free_carriers,_as_a_point_charge_in_the_film's_calculated_static_permittivity_eV": 0.2, "mean_seconds_for_one_hole_on_16_vCPUs,_with_the_last_two_starting_from_r²SCAN's_orbitals": {"the start in PBEsol": 256, "r²SCAN": 380, "LAK": 466, "HSE06": 2888}, "run_times": ["r²SCAN ground state, with core levels and field gradients, in VASP, 2 runs (180 to 181 atoms): 742 to 799 s each on 16 vCPUs (AMD EPYC, Intel Xeon).", "single points with a core hole in r²SCAN, then LAK, then HSE06, in VASP, 2 runs (181 atoms): 3,621 to 4,365 s each on 16 vCPUs (AMD EPYC).", "LAK ground state, with core levels and field gradients, in VASP (181 atoms): 899 s on 16 vCPUs (AMD EPYC).", "HSE06 ground state, with core levels and field gradients, in VASP (181 atoms): 3,441 s on 16 vCPUs (AMD EPYC)."]}